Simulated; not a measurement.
{"formula": "NiCo2MnTe6", "space_group": "R3", "property": "plasma frequency and Fermi velocity", "method": {"name": "r²SCAN", "program": "The DFT code and BoltzTraP2 26.3.1", "known_error": "In our tests on 28 metals, its plasma frequencies missed the measured ones by 13% in the median and were mostly too high, most of all in the magnets Fe and FeSn, at 1.7 and 2.6 times the measured."}, "notes": ["BoltzTraP2 interpolated the bands from 3290 irreducible k-points. The sums over the Fermi surface are at 300 K, without spin–orbit coupling. The plasma frequency is Drude's, unscreened. All electrons are taken to have one mean free path λ, which isn't calculated. Correlations that make electrons heavier are left out.", "These are the figures of the magnetic order that is given, and can change much with that order.", "The remaining notes are on the crystal's structure and ground state.", "r²SCAN can give a metal moments that are too large, or that the real one lacks, and can choose the wrong order."], "structure": {"cell": {"a": 6.752, "c": 16.971}, "sites": [["Ni", "3a", 0, 0, 0], ["Co", "3a", 0, 0, 0.1918], ["Co", "3a", 0, 0, 0.6856], ["Mn", "3a", 0, 0, 0.5015], ["Te", "9b", 0.0103, 0.3417, 0.2635], ["Te", "9b", 0.0308, 0.6812, 0.7604]], "relaxed_in": "r²SCAN", "starting_structure": "a calculated one from the Alexandria database"}, "values": {"plasma_frequency_eV": 2.86, "rms_fermi_velocity_1e5_m_per_s": 4.3, "resistivity_times_mean_free_path_1e-16_ohm_m2": 28.6, "lowest_plasma_frequency_eV": 2.58, "highest_plasma_frequency_eV": 3.34, "resistivity_times_mean_free_path_along_best_axis_1e-16_ohm_m2": 24.0, "resistivity_times_mean_free_path_along_worst_axis_1e-16_ohm_m2": 31.6, "spin_polarisation_of_current_percent": 72}, "ground_state": {"method": "r²SCAN", "program": "dft", "energy_above_hull_meV_per_atom": 110, "magnetic_order": "ferromagnetic"}, "notes_on_the_results": {"notes": ["The plasma frequency is 2.58 eV in the ab plane and 3.34 along c, with a root mean square of 2.86.", "The resistivity times λ is 31.6 × 10⁻¹⁶ Ω m² in the ab plane and 24.0 along c, with a harmonic mean of 28.6.", "The mean plasma frequency is 2.65 eV for the majority spin and 1.07 eV for the minority spin, which add in squares. In these sums the two spins have 0.27 and 0.10 states per eV and atom, with root-mean-square velocities of 4.67 and 3.10 × 10⁵ m/s. With one relaxation time, the current's spin polarisation is 72%, in favour of the majority spin."]}, "run_times": {"this_property": ["r²SCAN single point with band energies, 15 runs (10 atoms, 432 k-points, spin-polarised): from 55 s (bands at 60 k-points) to 2.2 min (bands at 548 k-points) on 16 vCPUs, summing to 24 min.", "BoltzTraP2, band interpolation and Boltzmann transport, 4 runs (10 atoms, 11 bands): from 4 s (60 irreducible k-points) to 11 s (1,150 irreducible k-points) on 4 vCPUs (AMD EPYC), summing to 27 s.", "BoltzTraP2, band interpolation and Boltzmann transport (10 atoms, 11 bands, 3,290 irreducible k-points): 34 s on 32 vCPUs (Intel Xeon).", "Together these used 6.8 vCPU-hours."]}}